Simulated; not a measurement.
{"fragment": "Mo((CH3)3CN)2(N(CH3)2)2", "formula": "MoC12H30N4", "covered_by": "Mo*, 32 in the cell, or 19.4 a nm²", "face": "tetragonal MoSi₂(112)", "about": "Part of a network of reactions for the thermal atomic layer deposition of MoSi2 on itself. The slab was cut from the crystal at rev-vdW-DF2's lattice (a = 3.215, c = 7.867 Å), and is 8.3 Å thick, with its lowest 57% of atoms held and Si outermost. In rev-vdW-DF2 it had the lowest surface energy of 19 endings of 9 low-index faces that aren't polar, each in its smallest cell, at chemical potentials midway between those of the film's equilibria with its two neighbouring solids. In rev-vdW-DF2's tests of this slab with Cl, CO and an adatom, a finer k-mesh than the energies' moved an energy of adsorption by up to 0.02 eV (1.8%), a wider cell (where the site was the same) by 0.03 eV (2.3%), and more held layers by 0.09 eV (7.4%), where the percentages are of those energies' mean size. Its outer atoms shift off their symmetric places, in patterns that lie within 0.02 eV a cell of one another. The film is taken to be this form of the crystal, though it may grow in another, or be amorphous.", "method": "Plane-wave PAW DFT in our DFT code. rev-vdW-DF2 made the structures and vibrations, from starts that learned potentials proposed, and r²SCAN+rVV10, optB88-vdW and RPBE are single points on those structures. optB88-vdW is close kin to rev-vdW-DF2, so their agreement shows little. RPBE has no dispersion, so it binds large fragments too weakly, to the slab and to each other. A star marks what is adsorbed. Energies are electronic, with no zero-point energy unless they say so. PET-MAD ran with D3 dispersion. The slab is Mo32Si80, with its lowest 64 atoms held, in a cell of 1.65 nm² by 30 Å, with a dipole correction. Its k-mesh is 2×2 shifted for structures and 2×2 shifted for energies, which are extrapolated from a Gaussian smearing of 0.2 eV. Each energy had a search for lower electronic states. rev-vdW-DF2's also tested for a magnet, and the other methods have spin only where it found one. In a bond or a structure the slab's atoms are marked (s) and the layer's (l), and z is from the slab's highest atom under the layer alone. Atoms count as bonded within 1.22 times the sum of their covalent radii plus 0.1 Å, and hollows of different stacking aren't told apart. Wavenumbers are with the slab held still, so by the reduced mass the stretch of a bond to one of its atoms is too low, by up to about half where that atom is much the lighter. The layer is held still too, so the stretch of a heavy atom's bond to one of its light atoms can be several times too low. The layer serves as the surface. Its atoms stay near their places in the lowest arrangement found in which all touch the slab, and none of the slab's moves by over about 1.8 Å. Each energy is taken against that layer alone. Whatever the equation names is added to the whole layer. Whether such a layer would form, or last at a process's temperature, isn't tested here.", "the_layer_alone_in_rev-vdW-DF2": {"copies_by_their_bonds": {"Mo to 2 Si": 8, "Mo to 1 Mo and 3 Si": 8, "Mo to 2 Mo and 5 Si": 8, "Mo to 1 Si": 8}, "contacts_of_bonding_length_between_copies": {"Mo–Mo": 88}}, "known_errors": ["Against 9 binding energies of H, O and small molecules on Ru, Rh and Ir, derived from measurements, the mean absolute error was 0.33 eV (29% of the mean size) in rev-vdW-DF2, 0.49 (43%) in r²SCAN+rVV10, 0.33 (29%) in optB88-vdW and 0.29 (25%) in RPBE. In rev-vdW-DF2, all of them were too strong. RPBE's error is mostly that of NH₃ and two alkanes, which it binds too weakly or not at all. In rev-vdW-DF2, 7 differences between them of over 0.2 eV (0.61 on average) were 25% off, and 100% had the right sign. So rev-vdW-DF2 missed our pass mark (0.2 eV and 25%, with differences under 50% off and 85% right in sign). Trends between faces are barely tested. No measured case had a halogen, a precursor or a large ligand, or was on Mo or a compound.", "In all 26 whole reactions that were checked against tabulated enthalpies (of metal halides, carbonyls and RuO₄), all four methods put the way from the gaseous precursor to the film too far uphill, by a mean 1.6 to 1.9 eV a molecule (47% to 57% of the mean size). Their spread doesn't show this error, and how it's shared among the steps is unknown.", "That check is of clean faces. Among spectators only two values were checked, water's binding among O on Ru and CO's barrier to burning among O on Rh (with 0.44 of a layer, against the measured 0.5), and the mean absolute error was 0.18 eV (20% of the mean size) in rev-vdW-DF2, 0.33 (37%) in r²SCAN+rVV10, 0.18 (21%) in optB88-vdW and 0.27 (30%) in RPBE. These are too few for a pass.", "A lower arrangement may exist. A fragment that is no step's reactant has seldom had such a start.", "Of 161 random states and tops on covered faces, a search twice as long from another seed found one lower by over 0.1 eV for 29 (18%), by 1.12 eV at most, and only a higher one for 25. It found one for 1 of the 2 that had none.", "In 14 random cases with no spin in the narrower cells, VASP's r²SCAN+rVV10 gave the saddles' heights over their two ends within 0.008 eV of this program's on average (1.0% of their mean size), and 0.04 eV at worst."], "search": "The learned potential PET-MAD relaxed 112 starts, and then 96 changes to the lowest. The starts brought the free molecule down onto the layer, and as that could bond its centre to the surface, 72 more were docked. Another learned potential relaxed the lowest again, with more starts. DFT relaxed 4 of the proposed structures.", "reaction": "Mo((CH3)3CN)2(N(CH3)2)2(g) → Mo((CH3)3CN)2(N(CH3)2)2*", "its_energy_eV": {"covered": {"rev-vdW-DF2": -6.08, "r²SCAN+rVV10": -6.93, "optB88-vdW": -6.05, "RPBE": -1.79, "range": "5.14 eV, 99% of their mean size (0.88 eV without RPBE)", "signs": "agree"}, "clean": {"rev-vdW-DF2": -3.08, "r²SCAN+rVV10": -3.47, "optB88-vdW": -3.25, "RPBE": -0.06}}, "rise_from_the_clean_face_eV": {"rev-vdW-DF2": -3.0, "r²SCAN+rVV10": -3.46, "optB88-vdW": -2.8, "RPBE": -1.73, "range": "1.73 eV, 63% of their mean size (0.66 eV without RPBE)", "signs": "agree"}, "in_rev-vdW-DF2": {"bonded": "Mo to 5 Mo; C to 1 Mo (×3); H to 1 Mo (×4); N to 2 Mo (×2); N to 1 Mo", "bonded_on_the_clean_face": "Mo to 1 Mo and 2 Si; N to 1 Si (×2)", "bonds_to_the_slab_Å": {"Mo1–Mo(l)": [2.7, 2.74, 2.88, 3.21, 3.23], "C7–Mo(l)": [2.51], "H8–Mo(l)": [2.09], "N15–Mo(l)": [2.13, 2.17], "C21–Mo(l)": [2.6], "H24–Mo(l)": [2.09], "N29–Mo(l)": [2.03, 2.17], "C35–Mo(l)": [2.54], "H37–Mo(l)": [2.14], "H38–Mo(l)": [2.12], "N43–Mo(l)": [2.09]}, "own_bonds_Å": {"C2–C6": 1.54, "C6–C7": 1.54, "C6–C11": 1.54, "Mo1–N15": 2.07, "C6–N15": 1.51, "C16–C20": 1.54, "C20–C21": 1.55, "C20–C25": 1.54, "Mo1–N29": 2.2, "C20–N29": 1.51, "Mo1–N34": 2.05, "C30–N34": 1.45, "N34–C35": 1.43, "C35–H38": 1.15, "Mo1–N43": 2.35, "C39–N43": 1.48, "N43–C44": 1.47}, "bader_charge_e": -1.73, "bader_charges_e": {"Mo1": 1.22, "C2": 0.02, "C6": 0.34, "C7": -0.09, "C11": -0.01, "N15": -1.17, "C16": 0.03, "C20": 0.33, "C21": -0.07, "C25": -0.02, "N29": -1.16, "C30": 0.35, "N34": -1.06, "C35": 0.27, "C39": 0.28, "N43": -1.09, "C44": 0.3}, "work_function_eV": {"the_layer_alone": 4.36, "with_it": 3.21}, "wavenumbers_cm-1": "70 78 86 98 107 113 127 135 147 152 157 160 170 184 185 196 211 219 223 244 249 252 260 270 273 284 295 300 316 326 340 356 362 369 380 389 409 435 449 492 493 499 506 512 523 535 546 553 564 756 762 847 849 874 876 883 896 911 924 929 952 970 973 998 1005 1008 1011 1059 1066 1090 1094 1112 1123 1125 1135 1168 1179 1182 1188 1191 1209 1279 1282 1320 1325 1340 1351 1361 1368 1387 1392 1397 1398 1405 1407 1412 1416 1418 1423 1425 1426 1432 1433 1442 1449 1451 1460 1465 1490 1522 1525 2391 2577 2624 2645 2785 2812 2857 2866 2868 2875 2879 2879 2890 2894 2928 2946 2950 2956 2961 2977 2980 3003 3015 3016 3027 3032 3040 3059 3068 3074", "structure_Å": "Mo1 0.00 0.00 4.10; C2 -2.42 0.54 6.54; H3 -2.43 1.63 6.62; H4 -1.37 0.20 6.63; H5 -2.98 0.13 7.39; C6 -3.04 0.05 5.22; C7 -4.29 0.91 4.95; H8 -4.99 0.36 4.25; H9 -4.03 1.95 4.65; H10 -4.90 1.01 5.87; C11 -3.55 -1.38 5.44; H12 -2.78 -2.00 5.91; H13 -4.42 -1.38 6.12; H14 -3.87 -1.84 4.49; N15 -2.07 0.09 4.07; C16 -0.09 -2.58 6.43; H17 -0.79 -1.73 6.48; H18 0.91 -2.21 6.69; H19 -0.40 -3.32 7.18; C20 -0.09 -3.22 5.03; C21 1.12 -4.18 4.98; H22 2.05 -3.69 4.61; H23 1.36 -4.59 5.98; H24 0.85 -5.11 4.40; C25 -1.34 -4.10 4.89; H26 -1.40 -4.83 5.72; H27 -2.27 -3.53 4.87; H28 -1.29 -4.68 3.95; N29 -0.06 -2.19 3.92; C30 1.71 0.20 6.69; H31 0.78 0.70 6.99; H32 2.56 0.89 6.86; H33 1.86 -0.66 7.37; N34 1.64 -0.24 5.30; C35 2.83 -0.96 4.96; H36 3.21 -1.61 5.77; H37 2.63 -1.66 4.09; H38 3.70 -0.24 4.74; C39 1.29 2.86 5.43; H40 2.22 2.35 5.18; H41 1.39 3.93 5.18; H42 1.11 2.79 6.52; N43 0.15 2.27 4.68; C44 -1.03 3.05 5.06; H45 -1.93 2.69 4.54; H46 -1.18 3.02 6.15; H47 -0.90 4.12 4.77; Mo(l) 0.74 -2.37 2.06; Mo(l) 0.75 2.39 2.68; Mo(l) -2.39 0.96 2.15; Mo(l) -1.76 -1.58 2.72; Mo(l) 0.01 0.27 1.41; Mo(l) -4.76 1.62 2.59; Mo(l) 1.81 -4.82 2.56; Mo(l) 3.93 -0.71 2.69"}, "doubts": ["Some of these results are doubtful; see the notes after them."], "notes_on_the_results": {"doubts": ["In rev-vdW-DF2 1 of 4 starts of Mo((CH3)3CN)2(N(CH3)2)2* didn't stay as they were. The lowest of those became Mo((CH3)3CN)2(N(CH3)2)* + N(CH3)2*, 1.15 eV below the given state, which may be short-lived."]}, "run_times": ["a search for a fragment's layers with the learned potential PET-MAD (150 atoms): 8,400 s on 16 vCPUs (Intel Xeon).", "anneals by molecular dynamics, and relaxations with a learned potential, and not DFT (144 atoms): 134 s on one shared H100.", "relaxations with a learned potential, and not DFT, 2 runs (144 to 191 atoms): 2 to 47 s each on one shared H100.", "rev-vdW-DF2 relaxation of a slab in our DFT code, 8 runs (144 to 191 atoms): 392 to 2,345 s each on 16 vCPUs (AMD EPYC, Intel Xeon).", "rev-vdW-DF2 single point on a slab in our DFT code, with a search for lower electronic states, 4 runs (144 to 191 atoms): 55 to 641 s each on 16 vCPUs (AMD EPYC, Intel Xeon).", "a search for a fragment's poses with the learned potential PET-MAD (191 atoms): 4,925 s on 16 vCPUs (AMD EPYC).", "r²SCAN+rVV10 single point on a slab in our DFT code, with a search for lower electronic states, 2 runs (144 to 191 atoms): 178 to 455 s each on 16 vCPUs (AMD EPYC).", "optB88-vdW single point on a slab in our DFT code, with a search for lower electronic states, 2 runs (144 to 191 atoms): 93 to 101 s each on 16 vCPUs (AMD EPYC, Intel Xeon).", "RPBE single point on a slab in our DFT code, with a search for lower electronic states, 2 runs (144 to 191 atoms): 64 to 131 s each on 16 vCPUs (AMD EPYC, Intel Xeon).", "rev-vdW-DF2 force constants of an adsorbate by finite differences in our DFT code, 8 runs (191 atoms): 1,285 to 3,413 s each on 16 vCPUs (AMD EPYC, Intel Xeon)."]}